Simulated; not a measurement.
{"formula": "Sc5Sn3Si", "space_group": "P6_3/mcm", "property": "relaxed structure and formation energy", "method": {"name": "r²SCAN", "program": "dft", "known_error": "On alloys and other crystals with few anions or none in our tests, it missed measured formation enthalpies by 0.05 eV per atom and volumes by 1.5% on average. Its competing phases and elements may have used any of our builds. Put on one zero, their energies agreed within 0.13 meV per atom in nine of ten, but about one magnetic run in fifty ended in another state."}, "notes": ["A learned potential took the relaxation's first steps, and DFT finished it. No distortion of lower symmetry was looked for, except any that an order of spins or orbitals brings, so the crystal may be unstable against one.", "The values with spin–orbit coupling rest on a further run, with no atom moved and the spins started along c. All the others leave it out.", "The hull is built from a list of measured and predicted phases of these elements, in the same method. Most of those were relaxed by a learned potential and then loosely by DFT, which in a few left the potential's cell as it was.", "In our tests the cohesive energies of 22 transition metals missed by 0.4 eV per atom on average, and a compound carries its elements' errors in proportion.", "The states at the Fermi level are averaged over about 0.1 eV.", "A label such as Sc1 counts that element's sites, in the structure's order.", "The formation energy is relative to hcp Sc (ferromagnetic in r²SCAN, unlike the real metal; the moments lower that metal by about 40 meV per Sc atom), grey Sn and diamond Si.", "Our list of phases has no other structure of this formula, so none was compared.", "r²SCAN puts grey tin, the reference for Sn, about 0.1 eV per atom too far below white tin, the metal (against the real difference in Mehl et al., arXiv:2010.07168). So a metal's formation energy can be about 0.1 eV too high for each Sn atom, as our fit to measured intermetallics also finds, with a wide scatter. That changes its energy above the hull only where elemental Sn is a competing phase."], "caution": "Some of these results are doubtful; see the notes after them.", "structure": {"cell": {"a": 8.688, "c": 6.027}, "sites": [["Sc", "4d", "1/3", "2/3", 0], ["Sc", "6g", 0.2516, 0, 0.25], ["Sn", "6g", 0.6063, 0, 0.25], ["Si", "2b", 0, 0, 0]], "relaxed_in": "r²SCAN", "before_relaxation": {"source": "a guess, made by putting other elements into another crystal's structure, and relaxing or resizing it with learned potentials", "space_group": "P6_3/mcm", "cell": {"a": 8.635, "c": 6.095}, "sites": [["Sc", "4d", "1/3", "2/3", 0], ["Sc", "6g", 0.2501, 0, 0.25], ["Sn", "6g", 0.6022, 0, 0.25], ["Si", "2b", 0, 0, 0]]}}, "values": {"formation_energy_eV_per_atom": -0.772, "energy_above_hull_meV_per_atom": 0, "cohesive_energy_eV_per_atom": 4.61, "band_gap_eV": 0.0, "states_at_fermi_level_per_eV_per_atom": 0.54, "unenhanced_sommerfeld_coefficient_mJ_per_K2_per_mol_of_atoms": 1.27, "density_g_per_cm3": 5.13, "volume_Å3_per_atom": 21.89, "magnetic_order": "antiferromagnetic", "kind_of_order_is_decided_in_this_method": true, "net_moment_μB_per_formula_unit": 0.0, "formation_energy_with_spin_orbit_eV_per_atom": -0.772, "band_gap_with_spin_orbit_eV": 0.0, "states_at_fermi_level_with_spin_orbit_per_eV_per_atom": 0.54, "dimensions_of_bonding": 3, "is_polar": false, "nearest_neighbours_Å": {"Sc–Si": 2.66, "Sc–Sn": 3.0, "Sc–Sc": 3.01}, "neighbours": {"Sc1": "8 Sc (2 at 3.01 and 6 at 3.64 Å) and 6 Sn at 3.07 Å", "Sc2": "2 Si at 2.66 Å (69° apart), 5 Sn (2 at 3.00, 1 at 3.08 and 2 at 3.26 Å) and 10 Sc (4 at 3.64, 4 at 3.72 and 2 at 3.79 Å)", "Sn": "9 Sc at 3.00 to 3.26 Å and 2 Sn at 3.53 Å", "Si": "6 Sc at 2.66 Å"}, "shortest_distances_of_other_pairs_Å": {"Si–Si": 3.01, "Sn–Si": 3.74}, "lowest_mixture_of_other_formulas": [{"formula": "Sc6Sn5", "space_group": "Ibam", "share_of_atoms": 0.524, "formation_energy_eV_per_atom": -0.729, "structure_is_from": "the Materials Project"}, {"formula": "Sc5Sn3", "space_group": "P6_3/mcm", "share_of_atoms": 0.254, "formation_energy_eV_per_atom": -0.753, "structure_is_from": "the Materials Project"}, {"formula": "ScSi", "space_group": "Cmcm", "share_of_atoms": 0.222, "formation_energy_eV_per_atom": -0.87, "structure_is_from": "the Materials Project"}], "energy_above_that_mixture_meV_per_atom": -5}, "notes_on_the_results": {"notes": ["The relaxed crystal is itself among the listed phases, one built by analogy with a form of Sc₅GaSn₃.", "DFT often gives a metal weak moments that the real one lacks, so this one's may not be real."]}, "run_times": {"relaxation_and_ground_state": ["The learned potential PET-MAD, first guess at the structure, which DFT may not use (18 atoms): 12 s on 4 vCPUs (AMD EPYC).", "r²SCAN single point, 5 runs (18 atoms): from 12 s (96 k-points, light settings) to 1.7 min (96 k-points, spin-polarised, light settings) on 4 vCPUs (AMD EPYC), summing to 3.7 min.", "r²SCAN single point, 13 runs (spin-polarised): from 14 s (18 atoms, 96 k-points, light settings) to 1.8 min (36 atoms, 48 k-points, light settings) on 16 vCPUs (AMD EPYC), summing to 12 min.", "r²SCAN relaxation (18 atoms, 150 k-points, spin-polarised, 5 steps): 27 s on 16 vCPUs (AMD EPYC).", "r²SCAN single point with band energies (36 atoms, 144 k-points, bands at 84 k-points, spin-polarised): 2.4 min on 16 vCPUs (AMD EPYC).", "r²SCAN single point with density of states (36 atoms, 30 k-points, 240-point k-mesh for the density of states, spin-polarised): 72 s on 16 vCPUs (AMD EPYC).", "r²SCAN+SOC single point with density of states (36 atoms, 30 k-points, 240-point k-mesh for the density of states): 5.3 min on 16 vCPUs (AMD EPYC).", "Together these used 5.9 vCPU-hours."]}}